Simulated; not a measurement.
{"formula": "SrCa3Ni", "space_group": "Pmn2_1", "property": "optical response and colour of a metal", "method": {"name": "r²SCAN+rVV10", "program": "dft", "known_error": "In our tests on 21 metals, its reflectance near 633 nm missed the measured one by 4 percentage points in the median, but by 19 to 28 in copper, TiN and AuAl₂, and in an earlier test by 38 in VN."}, "notes": ["The spectrum is that of independent particles, without local fields or spin–orbit coupling. The free electrons' damping isn't calculated, but taken as 0.1 eV. The transitions between bands are smeared by 0.1 eV, and their lifetimes, which would smooth peaks and dips, are left out.", "A reflectance is a flat surface's at normal incidence, and the colour is that of its mirror reflection in daylight. They and ε are means over polarisations. The film is free-standing and has that mean ε, and the sunlight is AM1.5G. The sphere is far smaller than the wavelength, and a value for a range is a mean over photon energy.", "Local fields would change ε most for light polarised perpendicular to its layers.", "The lowest plasmon is taken as the first energy at which ε₁ rises through zero with an ε₂ under 2, or under 5 if that zero is sharp. The strongest peak of energy loss can lie far higher."], "caution": "The crystal's structure or ground state is in some doubt; see the notes after the results.", "structure": {"cell": {"a": 7.962, "b": 6.959, "c": 6.614}, "sites": [["Sr", "2a", 0, 0.1638, 0], ["Ca", "2a", 0, 0.8215, 0.487], ["Ca", "4b", 0.249, 0.3454, 0.4923], ["Ni", "2a", 0, 0.5077, 0.2454]], "relaxed_in": "r²SCAN+rVV10", "starting_structure": "a calculated one from the Alexandria database"}, "values": {"unscreened_plasma_energy_of_free_electrons_eV": 2.18, "least_unscreened_plasma_energy_over_polarisations_eV": 1.94, "polarisation_of_plasmon_and_onset": "along a", "lowest_plasmon_eV": 5.02, "interband_onset_eV": null, "reflectance_percent": {"450 nm": 60, "550 nm": 66, "633 nm": 69, "650 nm": 69}, "permittivity_at_633_nm": {"ε1": -9.4, "ε2": 8.0}, "interband_ε2": {"0.5 eV": 78, "0.75 eV": 51, "1 eV": 33, "1.25 eV": 20, "1.5 eV": 12, "2 eV": 7.4, "3 eV": 3.1, "5 eV": 1.6}, "plasmonic_quality_−ε1/ε2_at_633_nm": 1.2, "colour_CIELAB": {"L*": 85, "a*": 0, "b*": 5, "C*": 5}, "sunlight_absorbed_by_an_opaque_piece_percent": 32, "daylight_through_a_10_nm_film_percent": 50, "width_of_hyperbolic_range_eV": 0.0, "absorption_of_a_small_sphere_in_water_um2_per_um3": {"400 to 700 nm": 52, "700 to 1350 nm": 6.5}, "mean_interband_ε2_from_800_to_2500_nm": 35}, "ground_state": {"method": "r²SCAN+rVV10", "program": "dft", "energy_above_hull_meV_per_atom": 55, "magnetic_order": "none"}, "notes_on_the_results": {"notes": ["The free electrons' plasma energy is 2.18 eV (2.3 along a, 1.9 along b and 2.3 along c). The plasmon is given for light polarised along a, where the crystal conducts best. With the transitions between bands, the lowest plasmon lies at 5.02 eV, where that polarisation's ε₁ rises through zero and ε₂, with the free electrons' part, is 1.6. By axis, the lowest plasmons are: 5.02 eV along a, 5.42 eV along b and 5.13 eV along c.", "Up to 8 eV, the mean ε₂ of the transitions between bands has local peaks of 2.0 at 4.6 eV and 2.4 at 6.1 eV. For light polarised along a, the ε₂ of the transitions between bands is already over 1 at 0.3 eV, the lowest energy that is looked at, so no onset is given. A clear window, in which it stays under 1 just above the plasmon, is looked for only where the plasmon lies under 5 eV.", "At 633 nm, depending on the polarisation, it reflects 70% along a, 70% along b and 67% along c, a contrast of 3 points.", "Between 0.5 and 5 eV, a small sphere of it in water absorbs with its most prominent peak at 3.52 eV, where its cross-section for each volume is 144 μm² per μm³ and ε is −2.5 + 1.8i for the polarisation that absorbs most. The sphere's plasmon needs ε₁ near −3.5 and a small ε₂.", "From 5.02 eV to 5.42 eV, ε₁ is negative for one polarisation and positive for another, and that is the widest of several such stretches. But to count as hyperbolic it has to be larger in size than ε₂ in both, and no such range is 0.05 eV wide. Within that stretch it comes nearest at 5.24 eV, where ε is 0.17 + 1.7i along a, −0.21 + 1.7i along b and 0.18 + 1.5i along c.", "The remaining notes are on the crystal's structure and ground state.", "Another structure of this formula, one from Alexandria in space group P-1, lies 12 meV per atom below the crystal."]}, "run_times": {"this_property": ["r²SCAN+rVV10 single point with independent-particle optics (10 atoms, 160 k-points, 80-point k-mesh for the optics, 207 bands, k·p interpolation between the k-points): 5.5 min on 4 vCPUs (Intel Xeon)."]}}